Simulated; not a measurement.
{"step": "COOH* → CO2* + H*", "face": "ε-TaN(10-11)", "about": "Part of a network of reactions for the thermal atomic layer deposition of TaN on itself. The slab was cut from the crystal at rev-vdW-DF2's lattice (a = 5.210, c = 2.913 Å), and is 9.2 Å thick, with its lowest 58% of atoms held and N outermost. In rev-vdW-DF2 it had the lowest surface energy of 12 endings with the film's own formula, of 4 low-index faces that aren't polar, each in its smallest cell. In rev-vdW-DF2's tests of this slab with Cl, CO and an adatom, a finer k-mesh than the energies' moved an energy of adsorption by up to 0.02 eV (0.7%), a wider cell (where the site was the same) by 0.006 eV (0.3%), and more held layers by 0.03 eV (1.1%), where the percentages are of those energies' mean size. Vibrations are taken on a rigid slab, so by the reduced mass the stretch of a bond to one of its N, other than H's, can be a quarter or more too low. The film is taken to be this form of the crystal, though it may grow in another, or be amorphous.", "method": "Plane-wave PAW DFT in our DFT code. rev-vdW-DF2 made the structures and vibrations, from starts that learned potentials proposed, and r²SCAN+rVV10, optB88-vdW and RPBE are single points on those structures. optB88-vdW is close kin to rev-vdW-DF2, so their agreement shows little, and RPBE has no dispersion, so it binds large fragments too weakly. A star marks what is adsorbed. Each fragment is alone in its cell on a clean face, where a film that grows is crowded and rough. Energies are electronic, with no zero-point energy unless they say so. The slab is Ta48N48, with its lowest 56 atoms held, in a cell of 1.12 nm² by 25 Å, with a dipole correction. Its k-mesh is 2×2 shifted for structures and 3×3 shifted for energies, which are extrapolated from a Gaussian smearing of 0.2 eV. Each energy had a search for lower electronic states. rev-vdW-DF2's also tested for a magnet, and the other methods have spin only where it found one. Wavenumbers are with the slab held still, so by the reduced mass the stretch of a bond to one of its atoms is too low, by up to about half where that atom is much the lighter. Reactants and products are each at their lowest found, and apart, from runs that aren't among those timed here. Atoms count as bonded within 1.22 times the sum of their covalent radii plus 0.1 Å, and hollows of different stacking aren't told apart.", "search": "The learned potential PET-MAD began 18 scans and 40 guesses with the bonds half made, and refined the lowest, which it also tried at 24 other places. Another learned potential climbed from 32 copies of the lowest tops. DFT tried 3 of the lowest paths, and a lower one may exist. Moves between sites and conformers are taken to be faster than the step. One calculator jumped between all these structures, which is the likely cause of any warning on its trajectory's energy.", "known_errors": ["Against 15 barriers of small molecules on Ru, Rh, Ir and NiAl, derived from measurements (three are those of functionals that match molecular beams, one of them RPBE), the mean absolute error was 0.41 eV (46% of the mean size) in rev-vdW-DF2, 0.50 (55%) in r²SCAN+rVV10, 0.35 (39%) in optB88-vdW and 0.16 (18%) in RPBE. On average rev-vdW-DF2 put the 7 from the gas 0.56 eV (77%) too low, the 5 splittings on the surface 0.29 eV (31%) too low and the 3 recombinations 0.28 eV (22%) too high. In rev-vdW-DF2, 29 differences between them of over 0.2 eV (0.87 on average) were 58% off, and 86% had the right sign. So rev-vdW-DF2 missed our pass mark (0.2 eV and 25%, with differences under 50% off and 85% right in sign). RPBE met it. Trends between faces are barely tested. No measured case had a halogen, a precursor or a large ligand, or was on Mo or a silicide.", "A random 162 steps were searched again on PET-MAD alone, about three times as hard and from another seed. In rev-vdW-DF2 its top was over 0.1 eV lower (about 14% of a typical barrier) in 24, and that much higher in 11. Only 10 of the lower ones were converged saddles that lead to the products, and those were at most 0.5 eV lower.", "As a test of the program alone, VASP made r²SCAN+rVV10 single points on the same structures for 1099 steps of smaller fragments without spin. Its barriers differed from our DFT code's by a mean 0.004 eV (0.6% of their mean size), and by at most 0.03."], "outcome": "The top is a saddle that was converged on DFT's forces, with a negative curvature along its mode. DFT relaxations from its two sides gave the structures before and after it. Those could stop at 0.05 eV/Å, so either may be a shelf and no true minimum.", "top_above_the_reactants_eV": {"rev-vdW-DF2": 0.32, "r²SCAN+rVV10": 0.33, "optB88-vdW": 0.37, "RPBE": 0.49, "range": "0.17 eV, 45% of their mean size (0.05 eV without RPBE)"}, "reaction_energy_eV": {"rev-vdW-DF2": -1.15, "r²SCAN+rVV10": -1.2, "optB88-vdW": -1.18, "RPBE": -0.97, "range": "0.23 eV, 20% of their mean size (0.05 eV without RPBE)", "signs": "agree"}, "rates": {"about": "By transition-state theory, at kT/h over the highest in free energy of the top and the two sides, with no tunnelling, diffusion or count of equivalent paths. Where two fragments meet, a constant is per site, and is to be multiplied by both coverages. The adsorbate's atoms vibrate harmonically on a rigid slab, with imaginary modes and those under 50 cm⁻¹ raised to that, which understates the entropy of what is loosely bound.", "°C": [200, 300, 400], "forward": {"rev-vdW-DF2_zero_point_change_to_the_top_eV": -0.14, "rev-vdW-DF2_prefactor_over_the_top_at_300_°C_per_s": "3.5e+12", "log10_rate_constant_per_s": {"rev-vdW-DF2": [10.7, 11.0, 11.3], "r²SCAN+rVV10": [10.5, 10.9, 11.2], "optB88-vdW": [10.2, 10.6, 10.9], "RPBE": [8.9, 9.5, 10.0], "range": [1.8, 1.5, 1.3], "range_without_RPBE": [0.5, 0.4, 0.4]}}, "backward": {"rev-vdW-DF2_zero_point_change_to_the_top_eV": -0.01, "rev-vdW-DF2_prefactor_over_the_top_at_300_°C_per_s": "7.3e+12", "log10_rate_constant_per_s": {"rev-vdW-DF2": [-2.7, 0.1, 2.0], "r²SCAN+rVV10": [-3.4, -0.5, 1.5], "optB88-vdW": [-3.5, -0.6, 1.4], "RPBE": [-2.6, 0.1, 2.1], "range": [0.9, 0.7, 0.7], "range_without_RPBE": [0.8, 0.7, 0.6]}}}, "in_rev-vdW-DF2": {"apart": {"COOH*": "O to 2 Ta; C to 3 Ta", "H*": "H to 2 Ta", "CO2*": "O to 1 Ta; C to 3 Ta; O to 2 Ta"}, "along_the_path": {"before": {"eV_against_the_top_on_the_structures_mesh": -0.21, "parting_O3–H4_Å": 0.99, "bonded": "O to 2 Ta; C to 3 Ta; O to 1 Ta"}, "top": {"eV_against_the_top_on_the_structures_mesh": 0.0, "parting_O3–H4_Å": 1.18, "bonded": "O to 2 Ta; C to 3 Ta; O to 1 Ta; H to 1 Ta"}, "after": {"eV_against_the_top_on_the_structures_mesh": -0.86, "parting_O3–H4_Å": 2.32, "bonded": "O to 2 Ta; C to 3 Ta; O to 1 Ta; H to 1 N"}}, "at_the_top": {"bonds_to_the_slab_Å": {"O1–Ta(s)": [2.16, 2.18], "C2–Ta(s)": [2.21, 2.48, 2.6], "O3–Ta(s)": [2.31], "H4–Ta(s)": [2.27]}, "own_bonds_Å": {"O1–C2": 1.42, "C2–O3": 1.38, "O3–H4": 1.18}, "bader_charge_e": -1.28, "bader_charges_e": {"O1": -1.12, "C2": 0.41, "O3": -1.09, "H4": 0.53}, "work_function_eV": {"clean": 4.28, "with_it": 4.51}, "d_band_centre_of_the_bonded_atoms_when_clean_eV": 0.9, "largest_move_of_a_slab_atom_Å": 0.13, "wavenumbers_cm-1": "1180i 221 291 330 385 431 559 633 904 1073 1285 1598", "structure_Å": "O1 0.00 0.00 0.60; C2 -0.95 -1.04 0.52; O3 -0.65 -2.08 1.38; H4 0.49 -2.23 1.13; Ta(s) 0.79 -0.86 -1.24; Ta(s) -0.54 1.76 -0.53; Ta(s) -2.70 -0.89 -0.83; Ta(s) -0.54 -3.39 -0.53"}}, "run_times": ["a search for a fragment's poses with the learned potential PET-MAD (100 atoms): 656 s on 16 vCPUs (AMD EPYC).", "a search for a step's saddles with the learned potential PET-MAD (100 atoms): 1,473 s on 16 vCPUs (Intel Xeon).", "rev-vdW-DF2 search for a saddle and its ends in our DFT code, with the learned potential PET-MAD choosing the steps, 2 runs (100 atoms): 597 to 721 s each on 16 vCPUs (AMD EPYC).", "rev-vdW-DF2 relaxation of a slab in our DFT code (96 atoms): 72 s on 16 vCPUs (AMD EPYC).", "rev-vdW-DF2 single point on a slab in our DFT code, with a search for lower electronic states, 3 runs (96 to 100 atoms): 51 to 1,028 s each on 16 vCPUs (AMD EPYC, Intel Xeon).", "r²SCAN+rVV10 single point on a slab in our DFT code, with a search for lower electronic states, 2 runs (96 to 100 atoms): 514 to 570 s each on 16 vCPUs (Intel Xeon).", "optB88-vdW single point on a slab in our DFT code, with a search for lower electronic states, 2 runs (96 to 100 atoms): 78 to 147 s each on 16 vCPUs (AMD EPYC).", "RPBE single point on a slab in our DFT code, with a search for lower electronic states, 2 runs (96 to 100 atoms): 153 to 275 s each on 16 vCPUs (Intel Xeon).", "searches for saddles and their ends with a learned potential, and not DFT (100 atoms): 23 s on one shared H100.", "rev-vdW-DF2 force constants of an adsorbate by finite differences in our DFT code (100 atoms): 3,144 s on 16 vCPUs (Intel Xeon)."]}